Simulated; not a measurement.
{"formula": "La2Au3Ga", "space_group": "Imm2", "property": "plasma frequency and Fermi velocity", "method": {"name": "r²SCAN", "program": "The DFT code and BoltzTraP2 26.3.1", "known_error": "In our tests on 28 metals, its plasma frequencies missed the measured ones by 13% in the median and were mostly too high, most of all in the magnets Fe and FeSn, at 1.7 and 2.6 times the measured."}, "notes": ["BoltzTraP2 interpolated the bands from 627 irreducible k-points. The sums over the Fermi surface are at 300 K, without spin–orbit coupling. The plasma frequency is Drude's, unscreened. All electrons are taken to have one mean free path λ, which isn't calculated. Correlations that make electrons heavier are left out."], "structure": {"cell": {"a": 4.073, "b": 4.347, "c": 16.851}, "sites": [["La", "2a", 0, 0, 0], ["La", "2b", 0, 0.5, 0.2479], ["Au", "2a", 0, 0, 0.4234], ["Au", "2a", 0, 0, 0.5871], ["Au", "2b", 0, 0.5, 0.8148], ["Ga", "2b", 0, 0.5, 0.6606]], "relaxed_in": "r²SCAN", "starting_structure": "a calculated one from the Alexandria database"}, "values": {"plasma_frequency_eV": 3.61, "rms_fermi_velocity_1e5_m_per_s": 4.24, "resistivity_times_mean_free_path_1e-16_ohm_m2": 16.7, "lowest_plasma_frequency_eV": 3.44, "highest_plasma_frequency_eV": 3.89, "resistivity_times_mean_free_path_along_best_axis_1e-16_ohm_m2": 14.5, "resistivity_times_mean_free_path_along_worst_axis_1e-16_ohm_m2": 19.5}, "ground_state": {"method": "r²SCAN", "program": "dft", "energy_above_hull_meV_per_atom": 66, "magnetic_order": "none"}, "notes_on_the_results": {"notes": ["The plasma frequency is 3.89 eV along a, 3.49 along c and 3.44 along b, with a root mean square of 3.61. On their own k-mesh, these sums have 0.69 states per eV and atom at the Fermi level.", "The resistivity times λ is 14.5 × 10⁻¹⁶ Ω m² along a, 16.9 along b and 19.5 along c, with a harmonic mean of 16.7.", "The remaining notes are on the crystal's structure and ground state.", "Another structure of this formula, one from Alexandria in space group Pmm2, lies 66 meV per atom below the crystal."]}, "run_times": {"this_property": ["r²SCAN single point with band energies (6 atoms, 320 k-points, bands at 98 k-points): 43 s on 4 vCPUs (Intel Xeon).", "r²SCAN single point with band energies, 4 runs (6 atoms, 320 k-points): from 19 s (bands at 282 k-points) to 29 s (bands at 627 k-points) on 16 vCPUs (Intel Xeon), summing to 88 s.", "BoltzTraP2, band interpolation and Boltzmann transport, 3 runs (6 atoms, 7 bands): from 4 s (98 irreducible k-points) to 6 s (627 irreducible k-points) on 4 vCPUs (AMD EPYC), summing to 14 s.", "Together these used 27 vCPU-minutes."]}}